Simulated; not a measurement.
{"formula": "Ba3ThSe7", "space_group": "Imm2", "property": "relaxed structure and ground state", "method": {"name": "r²SCANh", "program": "dft", "in_general": "The crystal is relaxed with density functional theory in a plane-wave PAW code, using r²SCANh, a hybrid of r²SCAN with a tenth of exact exchange, with spin. DFT starts from a learned potential's guess (PET-MAD or PET-OMat) where that lies near the starting structure, and from the starting structure too where the guess goes far. A few collinear magnetic orders are tried wherever a moment survives, and the relaxation keeps the starting symmetry unless such an order lowers it. All this is at 0 K, for perfectly ordered crystals, without zero-point energy, spin–orbit coupling, a Hubbard U or long-range dispersion forces. Here r²SCAN relaxes each crystal first and searches its magnetic orders. r²SCANh then relaxes it again on a coarser k-mesh, and its energy is corrected to the usual mesh by the change that r²SCAN shows between the two. That leaves an error of about 2 meV per atom in an insulator, and up to 20 in a metal. Where both functionals give a crystal no moments and a gap of over 0.15 eV, and r²SCAN shows that the coarser mesh displaces its structure, that is corrected in the same way."}, "notes": ["Thorium has no stable isotope, so this crystal is radioactive."], "structure": {"cell": {"a": 5.848, "b": 12.561, "c": 9.608}, "sites": [["Ba", "2a", 0, 0, 0], ["Ba", "4d", 0, 0.2605, 0.292], ["Th", "2b", 0, 0.5, 0.9078], ["Se", "2a", 0, 0, 0.3478], ["Se", "4c", 0.2975, 0, 0.6989], ["Se", "4d", 0, 0.2675, 0.949], ["Se", "4d", 0, 0.4058, 0.6127]], "relaxed_in": "r²SCANh", "starting_structure": "a calculated one from the Materials Project", "before_relaxation": {"space_group": "Imm2", "cell": {"a": 5.867, "b": 12.618, "c": 9.625}, "sites": [["Ba", "2a", 0, 0, 0], ["Ba", "4d", 0, 0.2606, 0.2925], ["Th", "2b", 0, 0.5, 0.9085], ["Se", "2a", 0, 0, 0.35], ["Se", "4c", 0.2969, 0, 0.6985], ["Se", "4d", 0, 0.268, 0.9487], ["Se", "4d", 0, 0.4057, 0.614]]}}, "values": {"volume_Å3_per_atom": 32.08, "density_g_per_cm3": 5.63, "formation_energy_eV_per_atom": -1.969, "band_gap_eV": 1.86, "least_direct_gap_eV": 1.88, "magnetic_order": "none"}, "notes_on_the_results": {"notes": ["Relaxed Ba₃ThSe₇: space group Imm2, 11 atoms in the primitive cell, 32.08 Å³ per atom, 5.63 g/cm³", "Neighbours: Ba1 has 9 Se (5 at 3.34, 2 at 3.38 and 2 at 3.40 Å). Ba2 has 9 Se at 3.30 to 3.98 Å. Th has 8 Se at 2.95 to 3.07 Å. Se1 has 2 Th at 2.98 Å (158° apart) and 3 Ba (2 at 3.32 and 1 at 3.34 Å). Se2 has 1 Se at 2.37 Å, 1 Th at 3.04 Å and 3 Ba (2 at 3.36 and 1 at 3.38 Å). Se3 has 1 Th at 2.95 Å and 4 Ba (1 at 3.30, 2 at 3.31 and 1 at 3.40 Å). Se4 has 1 Se at 2.37 Å, 1 Th at 3.07 Å and 5 Ba (2 at 3.34, 1 at 3.58 and 2 at 3.98 Å).", "Formation energy: −1.969 eV per atom, from bcc Ba (space group Im-3m), fcc Th (space group Fm-3m) and trigonal Se (space group P3_121).", "Magnetism: no moments.", "r²SCAN had relaxed the crystal to 32.15 Å³ per atom.", "Band gap (r²SCANh): 1.86 eV, indirect, from a point near k = (0.51, 0, 0) to the zone-boundary point k = (0.5, 0.5, 0). At their nearest, the two edges' k-points lie 0.25 Å⁻¹ apart. The least direct gap is 1.88 eV, at a point near k = (0.51, 0, 0). On this structure r²SCAN's gap is 1.30 eV, and its least direct gap is 1.31 eV. Here k is in the reciprocal axes of the conventional cell."]}, "run_times": {"this_calculation": ["r²SCAN single point, 4 runs (11 atoms): from 6 s (24 k-points) to 22 s (192 k-points) on 4 vCPUs (AMD EPYC), summing to 64 s.", "r²SCAN relaxation (11 atoms, 32 k-points, 6 steps): 17 s on 4 vCPUs (AMD EPYC).", "r²SCANh relaxation (11 atoms, 24 k-points, 6 steps): 56 s on 16 vCPUs (AMD EPYC).", "r²SCAN single point with band energies (11 atoms, 32 k-points, bands at 55 k-points): 10 s on 16 vCPUs (AMD EPYC).", "r²SCAN single point with band energies (11 atoms, 32 k-points, bands at 28 k-points): 19 s on 4 vCPUs (AMD EPYC).", "r²SCANh single point with band energies (11 atoms, 45 k-points, bands at 4 k-points): 42 s on 16 vCPUs (AMD EPYC).", "Together these used 35 vCPU-minutes."]}}